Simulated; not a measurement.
{"formula": "K2ZnGe2O6", "space_group": "C222_1", "property": "orbital make-up of the electronic states", "method": {"name": "r²SCAN, with Löwdin's projections of the states", "program": "our DFT code", "known_error": "In our tests on 61 crystals, our DFT code and VASP agreed within 0.05 eV on a centre and 1 point on a share nine times in ten, but another choice of orbitals often changes a share by 10 to 60% of itself, and typically moves a centre by 0.1 eV, or by 0.3 for an early metal's d and 0.7 for a metal's p."}, "notes": ["Our DFT code projects the states on free atoms' orbitals, made orthogonal by Löwdin's method, and our own script averages over energy, so counts and shares are approximate.", "A shell's centre is the mean energy of the middle 80% of its filled states, over all its element's atoms, and its marks are the means around their 10% and 90% points. Its count includes its share of the bonds, so a formally empty shell has one too.", "What a shell has below the lowest energy that is counted, as in the 2s bands of N, O and F, is left out, so its count can be short.", "In our tests against measurement (in arXiv:1505.05245 and arXiv:2007.11150), r²SCAN put the d states of Zn and Cd 1.6 to 3.2 eV too high.", "Energies are from the valence-band top, and states are counted down to −12 eV, or −17 for K 3p, Zn 3d and Ge 4s. A shell may have gaps between its marks, so its centre is a mean and needn't be a level. Weight in a distant band can pull a mark far out, and the centre too.", "The shares of the highest filled and the lowest empty state are means over any states that are degenerate with them. Those within 0.3 eV can differ, since a flatter band nearby can outweigh that state.", "The remaining notes are on the crystal's structure and ground state.", "The gap in r²SCAN is typically 20 to 30% too narrow, by our tests."], "caution": "Some of these results are doubtful; see the notes after them.", "values": {"filled_shells": {"K 3p": {"electrons_per_atom": 6.0, "centre_eV": -11.57, "lower_mark_eV": -11.7, "upper_mark_eV": -11.5}, "Zn 3d": {"electrons_per_atom": 9.9, "centre_eV": -3.7, "lower_mark_eV": -4.7, "upper_mark_eV": -1.2}, "Ge 4s": {"electrons_per_atom": 0.5, "centre_eV": -6.97, "lower_mark_eV": -8.1, "upper_mark_eV": -4.5}, "Ge 4p": {"electrons_per_atom": 1.0, "centre_eV": -3.84, "lower_mark_eV": -5.7, "upper_mark_eV": -1.7}, "O 2p": {"electrons_per_atom": 5.1, "centre_eV": -2.1, "lower_mark_eV": -5.4, "upper_mark_eV": -0.4}}, "shares_within_0.3_eV_of_the_valence_band_top_percent": {"O 2p": 83, "Zn 3d": 14, "Ge 4p": 1, "the rest": 2}, "shares_within_0.3_eV_of_the_conduction_band_bottom_percent": {"O 2p": 12, "Ge 4s": 12, "the rest": 76}, "shares_of_the_highest_filled_state_percent": {"O 2p": 85, "Zn 3d": 13, "Ge 4p": 1, "the rest": 2}, "shares_of_the_lowest_empty_state_percent": {"Ge 4s": 11, "O 2p": 9, "the rest": 79}}, "structure": {"cell": {"a": 6.376, "b": 9.806, "c": 10.825}, "sites": [["K", "8c", 0.111, 0.1739, 0.0764], ["Zn", "4b", 0, 0.7989, 0.25], ["Ge", "8c", 0.1596, 0.4907, 0.8606], ["O", "4a", 0.5057, 0, 0], ["O", "4b", 0, 0.426, 0.25], ["O", "8c", 0.1199, 0.0918, 0.6178], ["O", "8c", 0.2121, 0.3232, 0.8224]], "relaxed_in": "r²SCAN", "starting_structure": "a calculated one from the Materials Project"}, "ground_state": {"method": "r²SCAN", "program": "our DFT code", "energy_above_hull_meV_per_atom": 0, "magnetic_order": "none"}, "notes_on_the_results": {"notes": ["The highest energy at which K 3p holds most of the states is −11.43 eV, and the next band begins 3.25 eV above that.", "The rest of the states lies in shells that aren't named, such as most elements' outer s, or in no orbital, as between the atoms. At the conduction-band bottom it is so large that the named shells are a poor description. Most metals' empty p shells aren't projected on, so their neighbours' counts and shares take in part of that weight."]}, "run_times": {"this_property": ["Our DFT code, r²SCAN single point with density of states (22 atoms, 75 k-points, 605-point k-mesh for the density of states): 72 s on 16 vCPUs (AMD EPYC)."]}}